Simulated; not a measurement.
{"formula": "PbTi2O6", "space_group": "C2/m", "property": "doping limits", "method": {"name": "r²SCAN supercells of the charged native defects, at one k-point, corrected for their size, and set against HSE06's band edges", "program": "VASP 6.6.1, with our DFT code for the band edges and the permittivity, and pydefect 0.10.1 for the correction", "known_error": "Where two crystals' limits differed by 0.75 eV or more, the one with the lower value had reached the higher measured carrier density in 26 of 26 p-type pairs, mostly against three oxides, and 36 of 47 n-type ones, and in wide gaps the limits can be too hopeful by 0.7 eV or more."}, "notes": ["The limits are from vacancies of Pb, Ti and O; interstitial Pb, Ti and O; the antisites O on Ti, O on Pb, Ti on O, Pb on O and Pb on Ti. Net charges are in brackets, with any spin. With its electrons paired, each is taken at its usual charges, or, if it has none, at growing charges of both signs, up to one that is too great for it, and beyond 4 only as far as its ions' full charges lead. Unpaired electrons are tried where one of those states has a level for them. A listed state needn't be the defect's stable one anywhere in the gap, and at a high charge may include carriers that the host traps beside it. The supercell has 72 atoms, and its images lie 9.8 Å apart. There, at one mean-value k-point, away from Γ, VASP relaxed 95 defect structures with PBEsol, and then, with r²SCAN, each defect's best at each charge that it held. A relaxation stops, often at its first step in the second functional, once it is predicted to gain under 4 meV more in the first or 8 meV in the second, and that gain is counted. One that runs out of steps may have up to 50 meV left. The size correction (after Kumagai and Oba) uses a static permittivity of 19 to 50 by axis.", "A limit is the Fermi level at which the first of these native defects costs nothing, and says nothing of whether a dopant dissolves or is shallow.", "The remaining notes are on the crystal's structure and ground state.", "The gap in r²SCAN is typically 20 to 30% too narrow, by our tests."], "caution": "Some of these results are doubtful; see the notes after them.", "structure": {"cell": {"a": 9.827, "b": 3.657, "c": 6.711, "beta": 115.84}, "sites": [["Pb", "2a", 0, 0, 0], ["Ti", "4i", 0.177, 0, 0.6155], ["O", "4i", 0.0156, 0, 0.6932], ["O", "4i", 0.2899, 0, 0.4145], ["O", "4i", 0.3484, 0, 0.8946]], "relaxed_in": "r²SCAN", "starting_structure": "a calculated one, made by putting other elements into a structure from the Materials Project or the Crystallography Open Database and relaxing it with the learned potential PET-OMat"}, "values": {"host_band_gap_eV": 2.22, "p_type_limit_above_valence_band_eV": 1.34, "n_type_limit_below_conduction_band_eV": -0.43, "growth_for_these_limits": "the one that needs the least gas", "are_only_lower_bounds": true}, "ground_state": {"method": "r²SCAN", "program": "our DFT code", "energy_above_hull_meV_per_atom": 17, "magnetic_order": "none"}, "notes_on_the_results": {"notes": ["Aligned by the mean electrostatic potential, HSE06's valence-band top lies 0.57 eV below r²SCAN's, and its conduction-band bottom 0.27 eV above r²SCAN's, whose gap is 1.38 eV with the supercell's settings. These values leave out spin–orbit coupling, which widens the ground state's gap by 0.02 eV. The chemical potentials are bounded by the crystal's competing phases, calculated in our DFT code with r²SCAN at 0 K, and by O₂ at 1000 K and 1 bar, with free energies from CODATA and the NIST-JANAF tables. Any lower form of its own formula is ignored. These energies put the crystal 17 meV per atom above its competing phases of other formulas, which is within the functional's error, so it is taken as level with them, which narrows the chemical potentials' range or fixes them.", "p-type limit: 1.34 eV, counted from the valence-band top into the gap. With the Fermi level there, the O vacancy (2+) costs nothing. This is with chemical potentials, counted from the elements at 0 K, of −2.77 eV for Pb, −9.86 eV for Ti and −0.06 eV for O, in equilibrium with solid PbO₂ from the Materials Project, solid TiO₂ from the Materials Project and solid PbTi₃O₇ from the Materials Project. By these energies the crystal can't form from O₂ at 1000 K and 1 bar (−1.10 eV for O), so the growth that needs the least of that gas is taken, whether or not it is the best. For p-type doping it is usually the worst.", "In that growth, with the Fermi level at the valence-band top, the formation energies, in the order in which the donors would pin it, are −2.68 eV for the O vacancy (2+), −4.90 eV for interstitial Ti (4+), −4.27 eV for Pb on O (4+), −4.07 eV for interstitial Pb (4+), −4.82 eV for Pb on O (5+, spin 1/2), −5.74 eV for Pb on O (6+), −5.25 eV for Ti on O (6+), −2.99 eV for Ti on O (4+), −3.68 eV for Ti on O (5+, spin 1/2), −1.15 eV for Pb on O (3+, spin 1/2), −0.58 eV for O on Pb (4+), 0.05 eV for O on Pb (3+, spin 1/2), 0.38 eV for Pb on O (2+), 2.32 eV for O on Ti (3+, spin 3/2), 1.95 eV for O on Pb (2+), 3.11 eV for O on Ti (2+, spin 1), 2.74 eV for O on Pb (+, spin 1/2) and 3.77 eV for O on Ti (+, spin 1/2). Around the O vacancy (2+), its nearest Ti (at first 1.90 Å away) moves about 0.35 Å outwards, and its 2 nearest Pb (at first 2.27 Å away) move about 0.35 Å outwards.", "n-type limit: −0.43 eV, counted from the conduction-band bottom into the gap, and so inside the band. Only with the Fermi level there would the Pb vacancy (4−) cost nothing. This is in the same growth.", "In that growth, with the Fermi level at the conduction-band bottom, the formation energies, in the order in which the acceptors would pin it, are 1.73 eV for the Pb vacancy (4−), 2.54 eV for the Ti vacancy (4−), 3.68 eV for O on Pb (4−), 3.72 eV for O on Ti (4−), 3.06 eV for the Ti vacancy (3−, spin 1/2), 3.09 eV for O on Pb (3−, spin 1/2), 2.25 eV for interstitial O (2−), 3.56 eV for O on Ti (3−, spin 1/2), 3.59 eV for the Pb vacancy (3−, spin 1/2), 3.25 eV for O on Pb (2−), 3.92 eV for O on Ti (2−), 3.47 eV for O on Pb (−, spin 1/2) and 4.25 eV for O on Ti (−, spin 1/2). Where a defect costs more at a greater charge, by these energies it never takes that charge with the Fermi level in the gap. Around the Pb vacancy (4−), its 6 nearest O (at first 2.13 to 2.27 Å away) move by up to 0.3 Å outwards.", "O on Ti (4+) is left out, since it doesn't hold that charge here, and takes electrons from the valence band or from distant atoms. Interstitial Pb (2+), Ti on O (2+), interstitial O (−), O on Ti (6−), O on Ti (5−), O on Pb (6−), O on Pb (5−), Ti on O (2−), Ti on O (−), Pb on O (2−), Pb on O (−), Pb on Ti (2−) and Pb on Ti (−) are left out, since each doesn't hold that charge here, and gives electrons to the conduction band or to distant atoms. Whether a defect holds a charge was tested only in PBEsol or r²SCAN, so a state that is left out might be held with the Fermi level between r²SCAN's band edge and HSE06's. The n-type limit lies beyond r²SCAN's own band edge, so such a state could pin the Fermi level sooner. Ti on Pb wasn't calculated, being neutral at the ions' usual charges. But such an added ion may take another charge, so a limit may be too hopeful. A hole or an electron in a wide orbital that is made of a band's own states is taken to move with that band's edge from r²SCAN to HSE06. The formation energies above include that change, which is 0.57 eV for the Pb vacancy (3−, spin 1/2) and 0.54 eV for interstitial O (2−).", "A separate study of Ti on Pb found a state at a charge of −2 that isn't counted here. In the same growth it would put the n-type limit at −0.23 eV, so the one that is given may be too hopeful."]}, "run_times": {"this_property": ["Our DFT code, r²SCAN single point (9 atoms, 100 k-points): 9 s on 4 vCPUs (Intel Xeon Platinum 8488C).", "Our DFT code, HSE06 single point with band energies (9 atoms, 144 k-points, bands at 1 k-point): 53 s on 16 vCPUs (AMD EPYC).", "Our DFT code, r²SCAN single point with band energies (9 atoms, 225 k-points, bands at 4 k-points): 12 s on 4 vCPUs (AMD EPYC).", "Our DFT code, r²SCAN DFPT Γ-point phonons, permittivity and Born charges with their ground state (9 atoms, 144 k-points, further k-points of its own for the field's response): 31 s on 16 vCPUs (AMD EPYC).", "pydefect, finite-size charge corrections, 129 runs: 2 to 4 s each on 4 vCPUs, summing to 4.7 min.", "Its runs, timed or not, include those on the perfect crystal, and any on an element, but not those behind its hull of competing phases."]}}